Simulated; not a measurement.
{"formula": "Hg2P2Se6", "space_group": "C2/c", "property": "point defect", "of": {"defect": "Cl on Se's site", "site": ["Se", "8f", 0.2142, 0.1096, 0.1583]}, "method": {"name": "r²SCAN+rVV10 supercell at one k-point, searched from several starting structures in PBEsol, corrected for its size, and set against HSE06's band edges", "program": "VASP 6.6.1, with our DFT code for the band edges and the permittivity, and pydefect 0.10.1 for the correction"}, "notes": ["Only the nearest neighbours are listed, so longer bonds may be left out.", "The remaining notes are on the crystal's structure and ground state.", "The gap in r²SCAN+rVV10 is typically 20 to 30% too narrow, by our tests."], "values": {"host_band_gap_eV": 1.9, "stable_charges": [1, -1], "transition_levels": [{"charges": "+1/-1", "above_valence_band_eV": 1.14, "below_conduction_band_eV": 0.75}], "formation_energy_with_fermi_level_at_valence_band_top_eV": {"+1": -0.36, "-1": 1.92}, "formation_energy_with_fermi_level_in_mid_gap_eV": 0.58, "growth_for_these_energies": {"favours_the_defect": "most", "chemical_potentials_from_elements_at_0_K_eV": {"Cl": -1.2, "Se": -0.15}, "in_equilibrium_with": ["Cl₂ gas at 1000 K and 1 bar", "solid PSe from the Materials Project", "solid Hg₃Se₂Cl₂ from the Materials Project"]}}, "structure": {"cell": {"a": 6.572, "b": 11.445, "c": 13.691, "beta": 98.28}, "sites": [["Hg", "8f", 0.1765, 0.0918, 0.4393], ["P", "8f", 0.206, 0.2339, 0.9168], ["Se", "8f", 0.1188, 0.4186, 0.1227], ["Se", "8f", 0.1279, 0.1996, 0.6124], ["Se", "8f", 0.2142, 0.1096, 0.1583]], "relaxed_in": "r²SCAN+rVV10", "starting_structure": "a measured one from the Crystallography Open Database"}, "ground_state": {"method": "r²SCAN+rVV10", "program": "our DFT code", "energy_above_hull_meV_per_atom": 0, "magnetic_order": "none"}, "notes_on_the_results": {"notes": ["Charges from +1 to −1 were calculated, in a supercell of 60 atoms whose images lie 11.4 Å apart. There, at one mean-value k-point, away from Γ, VASP relaxed twelve defect structures with PBEsol, and then, with r²SCAN+rVV10, the best at each charge that the defect held. A relaxation stops, often at its first step in the second functional, once it is predicted to gain under 4 meV more in the first or 8 meV in the second, and that gain is counted. One that runs out of steps may have up to 50 meV left. The size correction (after Kumagai and Oba) uses a static permittivity taken as 7.7 to 17.9 by axis. In our DFT code's perturbation theory with r²SCAN a polar vibration is too near zero in frequency to fix the permittivity, and that vibration is taken as real and very soft. Of three sites it is on the one that is lowest at a charge of +1, by 0.10 and 0.18 eV in PBEsol. Its other charges were started only there, and on another site its levels may differ.", "Aligned by the mean electrostatic potential, HSE06's valence-band top lies 0.25 eV below r²SCAN+rVV10's, and its conduction-band bottom 0.24 eV above r²SCAN+rVV10's, whose gap is 1.40 eV with the supercell's settings. These values leave out spin–orbit coupling, which narrows the ground state's gap by 0.04 eV. Unless it is said below, a deep level stays put while those edges move, so its depth changes by that edge's shift.", "The level (+1/−1) takes more than one electron at once (negative U), and there the charge 0 lies 0.37 eV higher with its electron self-trapped (and its self-interaction taken out).", "At a charge of +1, it has 1 P at 2.04 Å, where Se had 1 P at 2.17 Å, and lies 0.3 Å off the site, and one Hg atom has moved 0.7 Å away from the defect's site. At a charge of −1, it has 2 Hg at 2.61 to 3.07 Å and 1 P at 3.04 Å, where Se had 1 P at 2.17 Å and 1 Hg at 2.73 Å, and lies 1.0 Å off the site.", "The following capture's numbers are only for information, and aren't settled, since one of its two states is never stable. At a charge of 0 the defect can capture a hole from the valence-band top, which frees 1.51 eV. The atoms then move, by 7.1 amu^½ Å in mass-weighted distance, and give 0.91 eV to phonons, so the emission peaks at 0.60 eV. Of that relaxation, 0.06 eV is the correction for the cell's size, mostly for the ions' polarisation beyond it. The motion and its forces are only those within the cell. By the forces that set off that motion, the phonons' mean energy is 18 meV, and so the Huang–Rhys factor is 50. That makes the band 0.30 eV wide at half its height in the cold, and 0.52 eV at 300 K. The two states' parabolas cross 0.10 eV up, which is the classical barrier to capture without light. Any error in HSE06's gap passes into these energies. This capture is at the level (+1/0), 1.51 eV above the valence-band top and 0.39 eV below the conduction-band bottom. That isn't among the levels above, since the state at a charge of 0 misses being stable by 0.37 eV where it comes nearest. In that state the electron traps itself. 26% of its orbital is on one Cl, with 24% on one P and 10% on one Se nearby. The Cl's bond to P, of 2.04 Å, lengthens by 0.35 Å.", "With the Fermi level at the valence-band top, the formation energy is 1.15 eV at a charge of 0. By these runs that charge is never stable.", "Cl₂ is taken as no richer than at 1000 K and 1 bar, and all else is at 0 K. With the Fermi level less than 0.36 eV above the valence-band top its energy is below zero, so it would form until it had pushed the Fermi level back."], "on_the_method": {"known_error": "Twenty donors' levels were 0.15 eV from measured ones on average, but the seven deeper than 0.1 eV were 0.4 off and the worst 1.4; formation energies were 0.5 eV off for Schottky and Frenkel pairs, nearly all in halides, and a like calculation of neutral oxygen vacancies was 0.8 eV off."}}, "run_times": {"this_property": ["Our DFT code, r²SCAN single point (20 atoms, 24 k-points): 17 s on 4 vCPUs (AMD EPYC).", "Our DFT code, r²SCAN single point (20 atoms, 105 k-points): 13 s on 16 vCPUs (AMD EPYC).", "Our DFT code, r²SCAN single point with band energies, 3 runs (20 atoms): from 7 s (45 k-points, bands at 4 k-points) to 27 s (24 k-points, bands at 67 k-points) on 16 vCPUs, summing to 53 s.", "Our DFT code, r²SCAN single point with band energies, 2 runs (20 atoms, 24 k-points): 19 s (bands at 5 k-points) and 24 s (bands at 8 k-points) on 4 vCPUs (AMD EPYC).", "Our DFT code, HSE06 single point with band energies (20 atoms, 30 k-points, bands at 4 k-points): 3.0 min on 32 vCPUs (Intel Xeon).", "Our DFT code, r²SCAN DFPT Γ-point phonons, permittivity and Born charges with their ground state (20 atoms, 50 k-points, further k-points of its own for the field's response): 1.8 min on 16 vCPUs (AMD EPYC).", "pydefect, finite-size charge corrections, 30 runs: 2 to 5 s each on 4 vCPUs, summing to 87 s.", "Its runs, timed or not, include those on the perfect crystal, and any on an element, but not those behind its hull of competing phases."]}}